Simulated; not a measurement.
{"formula": "Sc5Mg2RuRh2", "space_group": "P4/mbm", "property": "relaxed structure and formation energy", "method": {"name": "r²SCAN", "program": "dft", "known_error": "On alloys and other crystals with few anions or none in our tests, it missed measured formation enthalpies by 0.05 eV per atom and volumes by 1.5% on average. Its competing phases and elements may have used any of our builds. Put on one zero, their energies agreed within 0.13 meV per atom in nine of ten, but about one magnetic run in fifty ended in another state."}, "notes": ["A learned potential took the relaxation's first steps, and DFT finished it. No distortion of lower symmetry was looked for, except any that an order of spins or orbitals brings, so the crystal may be unstable against one.", "The hull is built from a list of measured and predicted phases of these elements, in the same method. Most of those were relaxed by a learned potential and then loosely by DFT, which in a few left the potential's cell as it was.", "In our tests the cohesive energies of 22 transition metals missed by 0.4 eV per atom on average, and a compound carries its elements' errors in proportion.", "The states at the Fermi level are averaged over about 0.1 eV.", "A label such as Sc1 counts that element's sites, in the structure's order.", "The formation energy is relative to hcp Sc (ferromagnetic in r²SCAN, unlike the real metal; the moments lower that metal by about 40 meV per Sc atom), hcp Mg, hcp Ru and fcc Rh.", "Our list of phases has no other structure of this formula, so none was compared."], "values": {"formation_energy_eV_per_atom": -0.523, "energy_above_hull_meV_per_atom": 87, "cohesive_energy_eV_per_atom": 4.6, "band_gap_eV": 0.0, "states_at_fermi_level_per_eV_per_atom": 0.6, "unenhanced_sommerfeld_coefficient_mJ_per_K2_per_mol_of_atoms": 1.43, "density_g_per_cm3": 4.82, "volume_Å3_per_atom": 20.0, "magnetic_order": "none", "dimensions_of_bonding": 3, "is_polar": false, "nearest_neighbours_Å": {"Sc–Rh": 2.62, "Sc–Ru": 2.78, "Mg–Rh": 2.94}, "neighbours": {"Sc1": "4 Rh at 2.62 Å, 4 Mg at 3.25 Å and 6 Sc (2 at 3.32 and 4 at 3.42 Å)", "Sc2": "2 Rh at 2.66 Å, 2 Ru at 2.78 Å, 5 Sc (2 at 3.16, 2 at 3.32 and 1 at 3.42 Å) and 4 Mg (2 at 3.30 and 2 at 3.41 Å)", "Mg": "3 Rh (1 at 2.94 and 2 at 3.45 Å), 10 Sc (2 at 3.25, 4 at 3.30 and 4 at 3.41 Å) and 2 Mg at 3.32 Å", "Ru": "8 Sc at 2.78 Å [cube]", "Rh": "6 Sc (2 at 2.62 and 4 at 2.66 Å), 3 Mg (1 at 2.94 and 2 at 3.45 Å) and 2 Rh at 3.32 Å"}, "shortest_distances_of_other_pairs_Å": {"Ru–Ru": 3.32}, "lowest_mixture_of_other_formulas": [{"formula": "Sc2Mg2Ru", "space_group": "I4/mmm", "share_of_atoms": 0.5, "formation_energy_eV_per_atom": -0.347, "structure_is_from": "Alexandria"}, {"formula": "ScRh", "space_group": "Pm-3m", "share_of_atoms": 0.286, "formation_energy_eV_per_atom": -1.075, "structure_is_from": "the Materials Project"}, {"formula": "Sc11Rh4", "space_group": "Fm-3m", "share_of_atoms": 0.214, "formation_energy_eV_per_atom": -0.601, "structure_is_by_analogy": true}], "energy_above_that_mixture_meV_per_atom": 87}, "structure": {"cell": {"a": 10.969, "c": 3.325}, "sites": [["Sc", "2c", 0, 0.5, 0.5], ["Sc", "8j", 0.0604, 0.1943, 0.5], ["Mg", "4g", 0.18, 0.68, 0], ["Ru", "2a", 0, 0, 0], ["Rh", "4g", 0.3696, 0.8696, 0]], "relaxed_in": "r²SCAN", "before_relaxation": {"source": "a calculated one from the Alexandria database", "space_group": "P4/mbm", "cell": {"a": 10.948, "c": 3.373}, "sites": [["Sc", "2c", 0, 0.5, 0.5], ["Sc", "8j", 0.0622, 0.1941, 0.5], ["Mg", "4g", 0.1782, 0.6782, 0], ["Ru", "2a", 0, 0, 0], ["Rh", "4g", 0.3701, 0.8701, 0]]}}, "notes_on_the_results": {"notes": ["No lower state came from starting with parallel or opposed spins. The first, coarse run had moments, which died in the relaxation."]}, "run_times": {"relaxation_and_ground_state": ["The learned potential PET-MAD, first guess at the structure, which DFT may not use (20 atoms): 10 s on 4 vCPUs (AMD EPYC).", "r²SCAN single point, 2 runs (20 atoms): 26 s (108 k-points, light settings) and 35 s (20 k-points, spin-polarised) on 4 vCPUs (Intel Xeon).", "r²SCAN single point, 10 runs: from 19 s (20 atoms, 256 k-points) to 52 s (40 atoms, 54 k-points, spin-polarised, light settings) on 16 vCPUs (Intel Xeon), summing to 4.7 min.", "r²SCAN relaxation, 2 runs (20 atoms, 108 k-points, spin-polarised): 53 s (8 steps) and 82 s (9 steps) on 16 vCPUs (Intel Xeon).", "r²SCAN single point with band energies (20 atoms, 108 k-points, bands at 84 k-points): 22 s on 16 vCPUs (Intel Xeon).", "Together these used 2.0 vCPU-hours."]}}